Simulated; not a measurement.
{"formula": "TlH2PO3", "space_group": "Pna2_1", "property": "dielectric response", "method": {"name": "r²SCAN perturbation theory, at 0 K", "program": "dft"}, "notes": ["Any group that turns in the real crystal, and would add to the static permittivity, is held here in one orientation.", "The indices and the reflectance, at normal incidence, hold well below the gap and above the vibrations, and the polarisability is by Clausius and Mossotti's relation. A single permittivity is a mean over directions, and the single index and the reflectance follow from the mean electronic permittivity. The principal indices are listed lowest first, and the birefringence is their spread.", "Tensors have x along a and y in the plane of a and b, and a Born tensor is that of the atom at its site's listed position, with a row for each direction of the field. An element's sites are numbered in the structure's order.", "The listed frequencies are harmonic, at Γ and transverse, with each degenerate set given once. Stability away from Γ wasn't calculated.", "The static permittivity is for a cell that keeps its shape, so it leaves out any part from a piezoelectric strain.", "The values leave out spin–orbit coupling.", "The remaining notes are on the crystal's structure and ground state.", "The gap in r²SCAN is typically 20 to 30% too narrow, by our tests.", "With spin–orbit coupling a gap in r²SCAN is usually too narrow, so it needn't be nearer the real one than the gap without."], "caution": "Some of these results are doubtful; see the notes after them.", "values": {"static_permittivity": 8.23, "electronic_permittivity": 3.0, "ionic_permittivity": 5.23, "refractive_index": 1.73, "principal_refractive_indices": [1.719, 1.734, 1.741], "birefringence": 0.022, "reflectance_below_the_gap": 0.072, "electronic_polarisability_Å3_per_formula_unit": 9.65, "static_permittivity_tensor": [[10.9, 0, 0], [0, 6.56, 0], [0, 0, 7.22]], "electronic_permittivity_tensor": [[3.01, 0, 0], [0, 3.03, 0], [0, 0, 2.95]], "born_charges_e": [{"site": "Tl", "mean": 1.72, "tensor": [[1.94, 0.01, 0.07], [0.01, 1.7, 0.06], [0.04, 0.08, 1.53]]}, {"site": "H1", "mean": -0.31, "tensor": [[-0.3, 0.03, -0.09], [0.05, -0.29, 0.06], [-0.11, 0.04, -0.33]]}, {"site": "H2", "mean": 0.87, "tensor": [[0.85, 0.66, 0.48], [0.54, 1.21, 0.54], [0.26, 0.33, 0.55]]}, {"site": "P", "mean": 3.07, "tensor": [[3.14, 0.23, 0.45], [0.3, 3.23, -0.74], [0.25, -0.97, 2.84]]}, {"site": "O1", "mean": -1.79, "tensor": [[-1.6, -0.02, 0.4], [-0.12, -1.98, 0.93], [0.44, 0.88, -1.79]]}, {"site": "O2", "mean": -1.65, "tensor": [[-2.1, -0.74, 0.38], [-0.59, -1.62, -0.07], [0.36, -0.04, -1.23]]}, {"site": "O3", "mean": -1.92, "tensor": [[-1.94, 0.62, -0.25], [0.58, -2.24, 0.37], [-0.35, 0.61, -1.57]]}], "infrared_active_frequencies_cm-1": [34, 43, 43, 51, 52, 56, 67, 69, 72, 85, 90, 95, 101, 111, 113, 116, 118, 130, 130, 144, 184, 236, 245, 246, 421, 422, 425, 447, 448, 449, 533, 547, 547, 898, 903, 911, 918, 924, 934, 987, 989, 1005, 1012, 1012, 1013, 1021, 1022, 1059, 1130, 1140, 1162, 1287, 1295, 1299, 2446, 2447, 2452, 2738, 2751, 2796], "permittivity_that_each_adds": [0.02, 0.02, 0.13, 0.01, 0.01, 0.11, 0.2, 1.68, 0.22, 0.44, 0.09, 0.02, 0.32, 0.12, 0.17, 0.3, 0.0, 0.02, 0.13, 0.03, 0.19, 0.01, 0.09, 0.11, 0.01, 0.12, 0.01, 0.0, 0.01, 0.0, 0.04, 0.06, 0.02, 0.01, 0.03, 0.07, 0.01, 0.0, 0.02, 0.01, 0.07, 0.0, 0.0, 0.0, 0.01, 0.0, 0.03, 0.0, 0.11, 0.04, 0.0, 0.01, 0.0, 0.0, 0.0, 0.0, 0.0, 0.01, 0.03, 0.04], "other_optical_frequencies_cm-1": [31, 41, 52, 54, 78, 106, 117, 154, 258, 433, 447, 534, 892, 946, 1006, 1015, 1066, 1124, 1298, 2445, 2820], "highest_polar_longitudinal_frequency_cm-1": 2852}, "structure": {"cell": {"a": 6.655, "b": 6.842, "c": 8.879}, "sites": [["Tl", "4a", 0.0079, 0.0556, 0], ["H", "4a", 0.0543, 0.3917, 0.3688], ["H", "4a", 0.2186, 0.6969, 0.2185], ["P", "4a", 0.0333, 0.5091, 0.747], ["O", "4a", 0.1334, 0.6535, 0.6438], ["O", "4a", 0.1491, 0.5885, 0.1606], ["O", "4a", 0.1671, 0.3507, 0.8133]], "relaxed_in": "r²SCAN", "starting_structure": "a calculated one from the Materials Cloud three-dimensional crystals database, as copied in the data set Massive Atomic Diversity"}, "ground_state": {"method": "r²SCAN", "program": "dft", "energy_above_hull_meV_per_atom": 9, "magnetic_order": "none"}, "notes_on_the_results": {"notes": ["Of the 5.23 that the ions add to the mean permittivity, 1.68 comes from the vibration at 69 cm⁻¹ (kinetic energy 49% O, 27% Tl and 23% P) and 0.44 from that at 85 cm⁻¹ (52% O, 32% P and 14% Tl). The lowest vibration that adds 0.1 or more is at 43 cm⁻¹ (84% Tl and 11% O), and adds 0.13. The polar vibrations' mean frequency, weighted by what each adds and taken over inverse squares, is 84 cm⁻¹.", "The lowest optical vibration's kinetic energy is 80% Tl and 13% O, and the highest one's 93% H.", "A proton lies in a short hydrogen bond, which harmonic vibrations describe poorly."], "on_the_method": {"known_error": "In our tests against measurements, in r²SCAN, electronic permittivities of main-group and closed-shell compounds were typically 4% too high (65 crystals), and static ones under 20 were 4% off (85, mostly measured at room temperature), but no tested crystal was molecular or hydrogen-bonded."}}, "run_times": {"this_property": ["r²SCAN DFPT Γ-point phonons, permittivity and Born charges with their ground state (28 atoms, 24 k-points, further k-points of its own for the field's response): 64 s on 16 vCPUs (AMD EPYC)."]}}